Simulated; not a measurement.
{"formula": "Sr2SnO4", "space_group": "Pbam", "property": "lattice thermal conductivity", "of": {"temperature_K": 600}, "method": {"name": "the phonons' Boltzmann equation with three-phonon, four-phonon and isotope scattering, and wave-like tunnelling between branches, on forces from r²SCAN", "program": "The DFT code, phono3py 4.13 and FourPhonon 1.3, with our own scripts for the force constants", "known_error": "In our test of r²SCAN near 300 K on 7 crystals with such strongly damped phonons, it was typically a factor of 1.4 from the measured value, and mostly too low."}, "notes": ["The crystal is taken as perfectly ordered, and any mixing of its elements on one kind of site, as in a solid solution, would usually lower the conductivity, and greatly if their masses differ widely.", "The conductivity is a mean over directions, for the perfect lattice as it is at 0 K, whether or not that survives to this temperature.", "The force constants were fitted to the forces in 100 randomly displaced supercells, with Born charges found by perturbation theory with r²SCAN.", "The strongest bonds set the cubic forces' share, which says little of a loosely held atom.", "The carriers' medians are weighted by the heat that each mode carries, and that of the free path needn't be the product of the other two. These medians follow whichever modes still carry the heat, so more scattering can raise them.", "Branches are counted from the lowest at each wavevector.", "The phonons' mesh has 525 wavevectors, and a listed mode's share of the heat is that of all its equivalent wavevectors together. The modes nearest Γ also stand for the longer waves that the mesh misses, so their shares, and those of the lowest frequencies, depend on the mesh.", "Tunnelling between branches is in the conductivity, and is left out of the shares of the heat and of the medians.", "Wavevectors q are in the reciprocal axes of the conventional cell.", "The values leave out spin–orbit coupling.", "The remaining notes are on the crystal's structure and ground state.", "The gap in r²SCAN is typically 20 to 30% too narrow, by our tests."], "caution": "Some of these results are doubtful; see the notes after them.", "structure": {"cell": {"a": 6.088, "b": 10.101, "c": 3.371}, "sites": [["Sr", "4g", 0.0705, 0.3199, 0], ["Sn", "2b", 0, 0, 0.5], ["O", "4g", 0.2133, 0.0499, 0], ["O", "4h", 0.1289, 0.8154, 0.5]], "relaxed_in": "r²SCAN", "starting_structure": "a calculated one from the Alexandria database"}, "values": {"conductivity_W_per_m_K": 4.4, "conductivity_by_axis_W_per_m_K": {"a": 3.4, "b": 4.1, "c": 5.7}, "isotopically_pure_conductivity_W_per_m_K": 4.4, "conductivity_in_100_nm_grains_W_per_m_K": 3.2, "conductivity_by_axis_within_one_100_nm_grain_W_per_m_K": {"a": 2.6, "b": 2.9, "c": 4.2}, "frequency_below_which_heat_is_carried_in_100_nm_grains_cm-1": {"50%": 83, "90%": 219}, "percent_of_heat_by_the_lowest_three_branches_in_100_nm_grains": 52, "lattice_thermal_diffusivity_mm2_per_s": 1.6, "isochoric_heat_capacity_MJ_per_m3_K": 2.66, "heat_carriers": {"median_free_path_nm": 25, "median_speed_km_per_s": 3.0, "median_lifetime_ps": 7.1, "percent_of_heat_capacity_that_carries_half_the_heat": 0.75}, "frequency_below_which_heat_is_carried_cm-1": {"50%": 60, "90%": 185}, "percent_of_heat_by_frequency_cm-1": {"0 to 50": 38, "50 to 100": 34, "100 to 150": 14, "150 to 200": 6, "200 to 250": 3, "250 to 300": 1, "300 to 350": 2, "over 350": 3}, "percent_of_heat_by_branch": {"1": 16, "2": 25, "3": 22, "4": 5, "5": 7, "6": 3, "7 to 42": 22}, "modes_that_carry_the_most_heat": [{"branch": 3, "at": "q = (0, 0, 1/15)", "equivalent_wavevectors": 2, "frequency_cm-1": 40, "speed_km_per_s": 6.0, "lifetime_ps": 32, "percent_of_heat": 3.9}, {"branch": 2, "at": "q = (0, 1/5, 0)", "equivalent_wavevectors": 2, "frequency_cm-1": 22, "speed_km_per_s": 3.3, "lifetime_ps": 92, "percent_of_heat": 3.4}, {"branch": 3, "at": "q = (0, 1/5, 1/15)", "equivalent_wavevectors": 4, "frequency_cm-1": 55, "speed_km_per_s": 5.7, "lifetime_ps": 17, "percent_of_heat": 3.2}, {"branch": 2, "at": "q = (0, 0, 1/15)", "equivalent_wavevectors": 2, "frequency_cm-1": 22, "speed_km_per_s": 3.3, "lifetime_ps": 84, "percent_of_heat": 3.1}, {"branch": 2, "at": "q = (1/7, 1/5, 1/15)", "equivalent_wavevectors": 8, "frequency_cm-1": 44, "speed_km_per_s": 3.5, "lifetime_ps": 20, "percent_of_heat": 2.9}, {"branch": 3, "at": "q = (0, 1/5, 0)", "equivalent_wavevectors": 2, "frequency_cm-1": 35, "speed_km_per_s": 5.3, "lifetime_ps": 27, "percent_of_heat": 2.5}, {"branch": 2, "at": "q = (1/7, 0, 1/15)", "equivalent_wavevectors": 4, "frequency_cm-1": 38, "speed_km_per_s": 3.7, "lifetime_ps": 25, "percent_of_heat": 2.2}, {"branch": 3, "at": "q = (1/7, 0, 0)", "equivalent_wavevectors": 2, "frequency_cm-1": 47, "speed_km_per_s": 5.9, "lifetime_ps": 15, "percent_of_heat": 2.1}], "heat_capacity_weighted_anharmonic_linewidth_percent_of_frequency": 4.6, "cubic_forces_at_classical_thermal_displacements_percent_of_harmonic": 24, "four_phonon_percent_of_heat_carrying_phonons_scattering": 9, "tunnelling_percent_of_conductivity": 10}, "ground_state": {"method": "r²SCAN", "program": "dft", "energy_above_hull_meV_per_atom": 36, "magnetic_order": "none"}, "notes_on_the_results": {"notes": ["The conductivity would be 10% higher without four-phonon scattering, and 1% lower in the relaxation-time approximation.", "Our own correction for the longest sound waves, which phono3py's mesh samples poorly, gives 13% of the conductivity.", "The grains' walls are taken to scatter every phonon. The conductivity in grains includes 0.43 W/(m K) of tunnelling, which was calculated again with the walls' scattering added to the modes' widths. The values by axis within one grain include tunnelling.", "Tunnelling isn't calculated again for the mean values without four-phonon scattering and with one isotope of each element, but is held at 0.43 W/(m K).", "By the fitted force constants, the lowest optical mode at Γ is 92 cm⁻¹, moving the atoms mostly along c, with 92% of its kinetic energy on Sr; and the lowest mode of the waves that double the cell, at q = (0, 1/2, 0), is 54 cm⁻¹, with 51% of its kinetic energy on Sr, 33% on Sn and 16% on O. A mode can be low because its atoms are heavy, so these shares needn't show which atom is held most loosely.", "At 600 K its phonons are strongly damped. Heat then also shifts their frequencies, which is left out, and can change the value by a third or more.", "A separate calculation of its harmonic spectrum, by frozen waves, found no imaginary mode at its own wavevectors.", "The remaining notes are on the crystal's structure and ground state.", "The crystal lies 36 meV per atom above another structure of this formula, one from the Materials Project in space group P4_2/ncm."]}, "run_times": {"this_property": ["Drawing of randomly displaced supercells: 1 s on 4 vCPUs (AMD EPYC).", "r²SCAN single point, 44 runs: from 6 s (70 atoms, 4 k-points) to 17 s (70 atoms, 8 k-points) on 16 vCPUs (AMD EPYC), summing to 7.2 min.", "r²SCAN single point, 60 runs: from 11 s (56 atoms, 2 k-points) to 21 s (42 atoms, 2×2×2 k-mesh) on 4 vCPUs (AMD EPYC), summing to 17 min.", "r²SCAN DFPT permittivity and Born charges with their ground state (14 atoms, 48 k-points, further k-points of its own for the field's response): 15 s on 16 vCPUs (AMD EPYC).", "phono3py and FourPhonon, phonon Boltzmann transport with three-phonon scattering and randomly sampled four-phonon processes, after a fit of force constants to given forces (14 atoms, 525 three-phonon q-points): 6.0 min on 16 vCPUs (AMD EPYC).", "Together these used 4.7 vCPU-hours."]}}